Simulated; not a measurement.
{"formula": "DyIr2Si2", "space_group": "P4/nmm", "property": "plasma frequency and Fermi velocity", "method": {"name": "r²SCAN", "program": "Our DFT code and BoltzTraP2 26.3.1", "known_error": "In our tests on 28 metals, its plasma frequencies missed the measured ones by 13% in the median and were mostly too high, most of all in the magnets Fe and FeSn, at 1.7 and 2.6 times the measured."}, "notes": ["BoltzTraP2 interpolated the bands from 312 irreducible k-points. The sums over the Fermi surface are at 300 K, without spin–orbit coupling. The plasma frequency is Drude's, unscreened. All electrons are taken to have one mean free path λ, which isn't calculated. Correlations that make electrons heavier are left out.", "The remaining notes are on the crystal's structure and ground state.", "A real form can lie above another if it is made at high pressure or temperature. DFT can also misrank two forms, as r²SCAN puts rutile above anatase, and hcp Co above bcc.", "Dy is calculated as trivalent, with its 4f electrons held in the core, so their moment and levels are left out. Its PAW file is pslibrary's, regenerated with an added f projector that was set by agreement with VASP.", "The ground state's values with spin–orbit coupling are our DFT code's without it, plus the changes that VASP finds in r²SCAN, since our DFT code can't add it with our PAW files that hold 4f electrons in the core."], "caution": "The crystal's structure or ground state is in some doubt; see the notes after the results.", "values": {"plasma_frequency_eV": 4.18, "rms_fermi_velocity_1e5_m_per_s": 5.15, "resistivity_times_mean_free_path_1e-16_ohm_m2": 15.5, "lowest_plasma_frequency_eV": 2.33, "highest_plasma_frequency_eV": 4.85, "resistivity_times_mean_free_path_along_best_axis_1e-16_ohm_m2": 11.8, "resistivity_times_mean_free_path_along_worst_axis_1e-16_ohm_m2": 42.0}, "structure": {"origin_choice": 2, "cell": {"a": 4.105, "c": 9.796}, "sites": [["Dy", "2c", 0.25, 0.25, 0.2541], ["Ir", "2a", 0.75, 0.25, 0], ["Ir", "2c", 0.25, 0.25, 0.629], ["Si", "2b", 0.75, 0.25, 0.5], ["Si", "2c", 0.25, 0.25, 0.8694]], "relaxed_in": "r²SCAN", "starting_structure": "a calculated one from the Materials Project"}, "ground_state": {"method": "r²SCAN", "program": "our DFT code", "energy_above_hull_meV_per_atom": 29, "magnetic_order_without_4f_moments": "none"}, "notes_on_the_results": {"notes": ["The plasma frequency is 4.85 eV in the ab plane and 2.33 along c, with a root mean square of 4.18. On their own k-mesh, these sums have 0.42 states per eV and atom at the Fermi level.", "The resistivity times λ is 11.8 × 10⁻¹⁶ Ω m² in the ab plane and 42.0 along c, with a harmonic mean of 15.5.", "The remaining notes are on the crystal's structure and ground state.", "The crystal lies 29 meV per atom above another structure of this formula, one from the Materials Project in space group I4/mmm."]}, "run_times": {"this_property": ["Our DFT code, r²SCAN single point with band energies (10 atoms, 256 k-points, bands at 56 k-points): 15 s on 4 vCPUs (AMD EPYC).", "Our DFT code, r²SCAN single point with band energies, 4 runs (10 atoms, 256 k-points): from 7 s (bands at 135 k-points) to 17 s (bands at 320 k-points) on 16 vCPUs (AMD EPYC), summing to 43 s.", "BoltzTraP2, band interpolation and Boltzmann transport, 3 runs (10 atoms, 7 bands): from 4 s (135 irreducible k-points) to 7 s (312 irreducible k-points) on 4 vCPUs (Intel Xeon), summing to 17 s.", "Together these used 14 vCPU-minutes."]}}